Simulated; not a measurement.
{"formula": "HfPtAl", "space_group": "P-62c", "property": "optical response and colour of a metal", "method": {"name": "r²SCAN", "program": "dft", "known_error": "In our tests on 21 metals, its reflectance near 633 nm missed the measured one by 4 percentage points in the median, but by 19 to 28 in copper, TiN and AuAl₂, and in an earlier test by 38 in VN."}, "notes": ["The spectrum is that of independent particles, without local fields or spin–orbit coupling. The free electrons' damping isn't calculated, but taken as 0.1 eV. The transitions between bands are smeared by 0.1 eV, and their lifetimes, which would smooth peaks and dips, are left out.", "A reflectance is a flat surface's at normal incidence, and the colour is that of its mirror reflection in daylight. They and ε are means over polarisations. The film is free-standing and has that mean ε, and the sunlight is AM1.5G. The sphere is far smaller than the wavelength, and a value for a range is a mean over photon energy.", "The lowest plasmon is taken as the first energy at which ε₁ rises through zero with an ε₂ under 2, or under 5 if that zero is sharp. The strongest peak of energy loss can lie far higher. Over 8 eV ε₁ often grazes zero, so the plasmon can be many eV wide, and another zero could have counted. Its energy hasn't been tested against measurement."], "caution": "The crystal's structure or ground state is in some doubt; see the notes after the results.", "structure": {"cell": {"a": 7.093, "c": 7.175}, "sites": [["Hf", "6h", 0.021, 0.4137, 0.25], ["Pt", "2b", 0, 0, 0.25], ["Pt", "4f", "1/3", "2/3", 0.5292], ["Al", "6g", 0.7413, 0, 0]], "relaxed_in": "r²SCAN", "starting_structure": "a calculated one from the Materials Project"}, "values": {"unscreened_plasma_energy_of_free_electrons_eV": 2.07, "least_unscreened_plasma_energy_over_polarisations_eV": 1.33, "polarisation_of_plasmon_and_onset": "along c", "lowest_plasmon_eV": 18.25, "interband_onset_eV": null, "reflectance_percent": {"450 nm": 53, "550 nm": 54, "633 nm": 56, "650 nm": 56}, "permittivity_at_633_nm": {"ε1": 5.4, "ε2": 27}, "interband_ε2": {"0.5 eV": 24, "0.75 eV": 21, "1 eV": 25, "1.25 eV": 27, "1.5 eV": 28, "2 eV": 26, "3 eV": 13, "5 eV": 10}, "colour_CIELAB": {"L*": 79, "a*": -1, "b*": 0, "C*": 1}, "sunlight_absorbed_by_an_opaque_piece_percent": 46, "daylight_through_a_10_nm_film_percent": 18, "width_of_hyperbolic_range_eV": 0.09, "absorption_of_a_small_sphere_in_water_um2_per_um3": {"400 to 700 nm": 13, "700 to 1350 nm": 3.5}, "mean_interband_ε2_from_800_to_2500_nm": 25}, "ground_state": {"method": "r²SCAN", "program": "dft", "energy_above_hull_meV_per_atom": 0, "magnetic_order": "none"}, "notes_on_the_results": {"notes": ["The free electrons' plasma energy is 2.07 eV (1.3 across c and 3.0 along c). The plasmon is given for light polarised along c, where the crystal conducts best. That polarisation's ε₁ first rises through zero at 0.73 eV, but with an ε₂ of 20 that is too damped to count as a plasmon. The lowest zero that is sharp, or has little loss, is the plasmon at 18.25 eV.", "Up to 8 eV, the mean ε₂ of the transitions between bands has local peaks of 29 at 1.4 eV and 12 at 5.3 eV. For light polarised along c, the ε₂ of the transitions between bands is already over 1 at 0.3 eV, the lowest energy that is looked at, so no onset is given. A clear window, in which it stays under 1 just above the plasmon, is looked for only where the plasmon lies under 5 eV.", "At 633 nm, depending on the polarisation, it reflects 57% across c and 52% along c, a contrast of 5 points.", "Between 0.5 and 5 eV, a small sphere of it in water absorbs with its most prominent peak at 4.24 eV, where its cross-section for each volume is 42 μm² per μm³ and ε is 0.31 + 7.9i for the polarisation that absorbs most. The sphere's plasmon needs ε₁ near −3.5 and a small ε₂.", "From 0.51 eV to 0.60 eV the crystal is hyperbolic: ε₁ is negative for one polarisation and positive for another, and in both larger in size than ε₂. The loss matters least at 0.56 eV, where ε is 32 + 13i across c and −37 + 33i along c. Its lower end is set by the negative ε₁, and just beyond it ε is −52 + 54i along c. Its upper end is set by the negative ε₁, and just beyond it ε is −23 + 24i along c.", "The remaining notes are on the crystal's structure and ground state.", "Spin–orbit coupling takes the ground state's density of states at the Fermi level from 0.56 to 0.40 per eV per atom. So large a change may come from a sharp peak, and is then unreliable."]}, "run_times": {"this_property": ["r²SCAN single point with independent-particle optics (18 atoms, 6×6×6 k-mesh, 152 empty bands): 34 min on 4 vCPUs (AMD EPYC)."]}}